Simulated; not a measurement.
{"material": "NbPd₃ on 3C-SiC(110)", "family": "contacts to silicon carbide", "design": {"semiconductor": "3C-SiC", "face": "(110)", "contact": "NbPd3"}, "name": "NbPd₃ on 3C-SiC(110)", "semiconductor": "3C-SiC", "semiconductor_face": "(110)", "contact": "NbPd3", "contact_structure": "relaxed from COD 1538101", "contact_space_group": "I4/mmm", "spin": "none, so any magnetic order is left out", "terminating_element": null, "segregated_element": null, "method": "Periodic cells of alternating semiconductor and contact, each with two interfaces and its own orientation of the contact, which takes the strain. The learned potential PET-MAD chose each cell's endings and arrangement. Our DFT code then relaxed all but the semiconductor's middle in r²SCAN (PAW, 480 eV). A barrier joins r²SCAN's Fermi level to the bulk's HSE06 band edges through the electrostatic potential in that middle, with spin–orbit coupling in the valence edge. It and the interface energy are means of the cell's two interfaces. The interface energy is against the bulk semiconductor and the strained contact, whose strain energy is the learned potential's, at the chemical potentials given, which are in the middle of any range that is left free, and against the pure element for any added atoms. That with no reservoir has each cell at the potentials that favour it least, of those that the two crystals allow. A relaxation has settled once its forces are under 0.12 eV/Å and the next step promises under 0.03 eV, or once they are under 0.35 eV/Å and two steps have gained under 0.03 eV.", "check_against_measurements": {"summary": "This method failed its comparison with measurements on such contacts. Against 8 published barriers of cleanly laid or reacted contacts on bare 6H-SiC, it was 0.39 eV off (root mean square), and 0.18 eV too high on average. Seven more, on oxygen-covered 3C-SiC, were 0.71 eV too low. Over all 15, the difference between two contacts was 0.51 eV off, which is worse than the 0.41 eV of predicting none, and had the right sign in only 12 of 23 pairs that differ by 0.2 eV or more. Most compounds, and interface energies, are unchecked. The calculated gaps are 0.11 to 0.14 eV under the measured ones in Hara's thesis (Kyoto University). So these values are this method's, and aren't known to be a real contact's.", "properties": {}}, "notes": ["with one cell, the barrier is that of the arrangement found, and another search could give a different one", "every interface is clean and at 0 K; the search lets the outer 3 to 4 Å of each crystal mix, which for a reactive metal can take up most or all of the contact, as that may be only 11 Å thick", "the search is short and can miss the lowest arrangement, and the barriers have no image lowering or band bending", "the k-mesh is shifted to leave out the zone's centre, so states at a band's very edge aren't sampled; a negative barrier means that the Fermi level lies in the band, and its size is rough", "VASP supplied the band edges' small steps from the k-mesh to the true extrema, and the spin–orbit shift"], "electron_barrier_eV": 0.69, "hole_barrier_eV": 1.54, "hse06_band_gap_eV": 2.22, "interface_energy_J_per_m2": 1.4, "interface_energy_with_no_reservoir_J_per_m2": 2.03, "values_are": "means over the cells", "cells_without_a_result": 0, "barrier_standard_error_eV": 0.27, "barrier_standard_error_is": "from the 0.27 eV by which such a contact's cells usually scatter", "chemical_potentials_against_the_elements_eV": {"Si": -0.36, "C": -0.36, "Nb": -0.89, "Pd": -0.3}, "cells": [{"contact_face": "(101)", "contact_strains_percent": [5.2, -2.4], "area_angstrom2": 53.6, "formula": "C52Nb9Pd34Si58", "electron_barrier_eV": 0.69, "hole_barrier_eV": 1.54, "interface_energy_J_per_m2": 1.4, "rough_electron_barriers_at_the_semiconductors_upper_and_lower_faces_from_the_field_in_its_middle_eV": [0.93, 0.44], "k_mesh": [4, 4, 1], "largest_force_eV_per_angstrom": 0.119, "relaxation_settled": true, "thickest_mixed_layer_angstrom": 0.0, "contact_atoms": 43, "contact_atoms_over_3.6_angstrom_from_the_semiconductors": 26, "structure_from_the_learned_potential": {"lattice_angstrom": [[6.157, 4.354, 0.0], [-6.157, 4.354, 0.0], [4.309, 0.417, 34.407]], "species": ["Nb", "Nb", "Nb", "Pd", "Pd", "Pd", "Pd", "Pd", "Pd", "Pd", "Si", "Si", "Si", "Si", "C", "Si", "Si", "Si", "C", "C", "Si", "C", "Si", "C", "C", "C", "C", "Si", "Si", "Si", "Si", "C", "Si", "C", "Si", "C", "Si", "C", "Si", "C", "Si", "C", "Si", "C", "Si", "C", "Si", "C", "Si", "C", "Si", "C", "Si", "C", "Si", "C", "Si", "C", "Si", "C", "Si", "C", "Si", "C", "Si", "C", "Si", "C", "Si", "C", "Si", "C", "Si", "C", "Si", "C", "Si", "C", "Si", "C", "Si", "C", "Si", "C", "Si", "C", "Si", "C", "Si", "C", "Si", "C", "Si", "C", "Si", "Si", "C", "C", "C", "C", "Si", "Si", "C", "C", "Si", "Si", "C", "Si", "Si", "C", "C", "C", "Si", "Si", "C", "C", "Si", "Si", "Si", "Si", "Pd", "Pd", "Pd", "Pd", "Pd", "Pd", "Pd", "Pd", "Pd", "Nb", "Nb", "Nb", "Pd", "Pd", "Pd", "Pd", "Pd", "Pd", "Pd", "Pd", "Pd", "Nb", "Nb", "Nb", "Pd", "Pd", "Pd", "Pd", "Pd", "Pd", "Pd", "Pd", "Pd"], "cartesian_positions_angstrom": [[1.305, 1.96, -13.307], [3.319, 6.347, -13.112], [-0.598, 6.333, -12.931], [3.349, 3.507, -12.276], [-0.667, 3.584, -12.104], [-4.805, 3.798, -12.004], [1.676, 5.602, -10.837], [-1.585, 1.245, -10.735], [1.328, 1.991, -10.733], [-2.133, 5.614, -10.72], [-2.948, 3.36, -10.482], [3.065, 3.879, -10.058], [-5.954, 4.352, -10.009], [-0.149, 4.444, -9.96], [-3.085, 3.19, -8.533], [1.523, 6.474, -8.514], [-1.512, 6.516, -8.494], [-1.517, 2.15, -8.474], [0.034, 7.623, -8.478], [-0.045, 3.321, -8.418], [1.505, 2.23, -8.394], [3.096, 3.239, -8.342], [-3.079, 4.344, -7.006], [-1.544, 5.443, -6.94], [-4.624, 5.428, -6.931], [1.536, 5.434, -6.934], [-1.522, 1.077, -6.93], [0.006, -0.012, -6.926], [-0.012, 4.372, -6.89], [3.086, 4.37, -6.888], [1.543, 6.536, -5.391], [0.004, 3.261, -5.38], [-1.547, 6.529, -5.386], [-3.075, 3.274, -5.426], [-1.536, 2.181, -5.387], [3.077, 3.266, -5.374], [1.544, 2.172, -5.378], [-0.003, 7.613, -5.393], [-3.079, 4.354, -3.848], [1.539, 5.442, -3.848], [0.0, 0.0, -3.848], [-1.539, 5.442, -3.848], [0.0, 4.354, -3.848], [-1.539, 1.088, -3.848], [3.079, 4.354, -3.848], [1.539, 1.088, -3.848], [-1.539, 6.531, -2.309], [-3.079, 3.265, -2.309], [1.539, 2.177, -2.309], [0.0, 7.619, -2.309], [1.539, 6.531, -2.309], [0.0, 3.265, -2.309], [-1.539, 2.177, -2.309], [3.079, 3.265, -2.309], [-6.157, 4.354, -0.77], [-1.539, 5.442, -0.77], [3.079, 4.354, -0.77], [1.539, 1.088, -0.77], [-3.079, 4.354, -0.77], [1.539, 5.442, -0.77], [0.0, 4.354, -0.77], [-1.539, 1.088, -0.77], [1.539, 2.177, 0.77], [0.0, 7.619, 0.77], [-1.539, 2.177, 0.77], [3.079, 3.265, 0.77], [-1.539, 6.531, 0.77], [-3.079, 3.265, 0.77], [1.539, 6.531, 0.77], [0.0, 3.265, 0.77], [3.079, 4.354, 2.309], [1.539, 1.088, 2.309], [0.0, 4.354, 2.309], [-1.539, 1.088, 2.309], [-6.157, 4.354, 2.309], [-1.539, 5.442, 2.309], [-3.079, 4.354, 2.309], [1.539, 5.442, 2.309], [-1.539, 2.177, 3.848], [3.079, 3.265, 3.848], [1.539, 6.531, 3.848], [0.0, 3.265, 3.848], [1.539, 2.177, 3.848], [0.0, 7.619, 3.848], [-1.539, 6.531, 3.848], [-3.079, 3.265, 3.848], [0.004, 4.354, 5.388], [-1.541, 1.088, 5.384], [-3.079, 4.354, 5.393], [1.54, 5.444, 5.393], [3.076, 4.353, 5.389], [-4.618, 5.442, 5.397], [0.0, 0.0, 5.393], [-1.538, 5.442, 5.384], [-1.536, 6.536, 6.921], [-1.543, 2.181, 6.922], [3.072, 3.26, 6.927], [0.006, 3.26, 6.924], [0.004, 7.622, 6.93], [-3.082, 3.269, 6.93], [1.54, 6.537, 6.941], [1.539, 2.167, 6.953], [4.614, 5.417, 8.438], [-1.536, 5.418, 8.437], [3.067, 4.364, 8.451], [0.011, 4.364, 8.447], [1.539, 5.455, 8.499], [-0.0, -0.013, 8.498], [-3.076, 4.339, 8.499], [1.54, 1.089, 8.524], [3.105, 3.267, 9.981], [-0.027, 3.267, 9.975], [-1.527, 2.14, 9.972], [-1.549, 6.496, 9.971], [-3.048, 3.233, 10.01], [-0.03, 7.589, 10.007], [1.539, 6.602, 10.071], [1.539, 2.171, 10.115], [3.667, 4.249, 11.481], [-0.587, 4.27, 11.458], [-0.227, 0.469, 11.515], [-2.857, 4.822, 11.516], [1.537, 5.184, 12.042], [-2.21, 2.209, 12.503], [-0.882, 6.573, 12.514], [1.536, 2.255, 12.714], [-4.624, 3.868, 13.486], [3.508, 4.003, 13.756], [-0.448, 3.986, 13.721], [-2.658, 5.678, 14.355], [-0.434, 1.329, 14.36], [1.523, 5.774, 14.61], [-0.541, 7.473, 15.278], [-2.551, 3.107, 15.269], [1.526, 3.11, 15.391], [3.592, 4.901, 16.283], [-4.631, 4.826, 16.134], [-0.534, 4.881, 16.211], [-2.583, 6.609, 17.022], [1.54, 6.639, 17.074], [-0.517, 2.273, 17.072], [-2.579, 4.047, 17.902], [1.538, 4.068, 17.944], [5.633, 4.062, 17.905], [-0.531, 5.805, 18.731], [3.61, 5.857, 18.881], [1.524, 1.462, 18.771], [3.554, 3.219, 19.648], [1.544, 7.569, 19.6], [-0.52, 3.283, 19.72], [-2.598, 4.97, 20.606], [1.582, 5.016, 20.637], [-0.523, 0.645, 20.571]]}, "structure_relaxed_in_r2scan": {"lattice_angstrom": [[6.157, 4.354, 0.0], [-6.157, 4.354, 0.0], [4.353, 0.421, 34.384]], "species": ["Nb", "Nb", "Nb", "Pd", "Pd", "Pd", "Pd", "Pd", "Pd", "Pd", "Si", "Si", "Si", "Si", "C", "Si", "Si", "Si", "C", "C", "Si", "C", "Si", "C", "C", "C", "C", "Si", "Si", "Si", "Si", "C", "Si", "C", "Si", "C", "Si", "C", "Si", "C", "Si", "C", "Si", "C", "Si", "C", "Si", "C", "Si", "C", "Si", "C", "Si", "C", "Si", "C", "Si", "C", "Si", "C", "Si", "C", "Si", "C", "Si", "C", "Si", "C", "Si", "C", "Si", "C", "Si", "C", "Si", "C", "Si", "C", "Si", "C", "Si", "C", "Si", "C", "Si", "C", "Si", "C", "Si", "C", "Si", "C", "Si", "C", "Si", "Si", "C", "C", "C", "C", "Si", "Si", "C", "C", "Si", "Si", "C", "Si", "Si", "C", "C", "C", "Si", "Si", "C", "C", "Si", "Si", "Si", "Si", "Pd", "Pd", "Pd", "Pd", "Pd", "Pd", "Pd", "Pd", "Pd", "Nb", "Nb", "Nb", "Pd", "Pd", "Pd", "Pd", "Pd", "Pd", "Pd", "Pd", "Pd", "Nb", "Nb", "Nb", "Pd", "Pd", "Pd", "Pd", "Pd", "Pd", "Pd", "Pd", "Pd"], "cartesian_positions_angstrom": [[1.265, 1.99, -13.294], [3.3, 6.396, -13.101], [-0.68, 6.369, -12.967], [3.327, 3.526, -12.282], [-0.703, 3.609, -12.098], [-4.869, 3.784, -12.002], [1.679, 5.578, -10.842], [-1.598, 1.237, -10.764], [1.394, 1.99, -10.765], [-2.099, 5.622, -10.691], [-2.976, 3.352, -10.5], [3.085, 3.852, -10.047], [-5.953, 4.421, -9.941], [-0.124, 4.416, -9.951], [-3.075, 3.175, -8.554], [1.525, 6.458, -8.527], [-1.516, 6.537, -8.487], [-1.507, 2.122, -8.492], [0.046, 7.622, -8.47], [-0.044, 3.314, -8.413], [1.502, 2.209, -8.408], [3.089, 3.243, -8.328], [-3.076, 4.34, -7.009], [-1.539, 5.443, -6.941], [-4.621, 5.424, -6.919], [1.536, 5.435, -6.931], [-1.522, 1.076, -6.922], [0.009, -0.016, -6.914], [-0.01, 4.366, -6.89], [3.086, 4.375, -6.879], [1.543, 6.535, -5.397], [0.005, 3.261, -5.376], [-1.548, 6.53, -5.389], [-3.074, 3.271, -5.425], [-1.535, 2.181, -5.392], [3.078, 3.266, -5.369], [1.546, 2.174, -5.381], [-0.003, 7.608, -5.384], [-3.079, 4.354, -3.848], [1.539, 5.442, -3.848], [0.0, 0.0, -3.848], [-1.539, 5.442, -3.848], [0.0, 4.354, -3.848], [-1.539, 1.088, -3.848], [3.079, 4.354, -3.848], [1.539, 1.088, -3.848], [-1.539, 6.531, -2.309], [-3.079, 3.265, -2.309], [1.539, 2.177, -2.309], [0.0, 7.619, -2.309], [1.539, 6.531, -2.309], [0.0, 3.265, -2.309], [-1.539, 2.177, -2.309], [3.079, 3.265, -2.309], [-6.157, 4.354, -0.77], [-1.539, 5.442, -0.77], [3.079, 4.354, -0.77], [1.539, 1.088, -0.77], [-3.079, 4.354, -0.77], [1.539, 5.442, -0.77], [0.0, 4.354, -0.77], [-1.539, 1.088, -0.77], [1.539, 2.177, 0.77], [0.0, 7.619, 0.77], [-1.539, 2.177, 0.77], [3.079, 3.265, 0.77], [-1.539, 6.531, 0.77], [-3.079, 3.265, 0.77], [1.539, 6.531, 0.77], [0.0, 3.265, 0.77], [3.079, 4.354, 2.309], [1.539, 1.088, 2.309], [0.0, 4.354, 2.309], [-1.539, 1.088, 2.309], [-6.157, 4.354, 2.309], [-1.539, 5.442, 2.309], [-3.079, 4.354, 2.309], [1.539, 5.442, 2.309], [-1.539, 2.177, 3.848], [3.079, 3.265, 3.848], [1.539, 6.531, 3.848], [0.0, 3.265, 3.848], [1.539, 2.177, 3.848], [0.0, 7.619, 3.848], [-1.539, 6.531, 3.848], [-3.079, 3.265, 3.848], [0.003, 4.353, 5.388], [-1.541, 1.088, 5.384], [-3.08, 4.355, 5.394], [1.539, 5.444, 5.395], [3.076, 4.354, 5.388], [-4.618, 5.443, 5.396], [0.002, 0.001, 5.394], [-1.538, 5.442, 5.384], [-1.534, 6.536, 6.924], [-1.545, 2.182, 6.924], [3.074, 3.26, 6.921], [0.004, 3.259, 6.92], [0.005, 7.624, 6.93], [-3.084, 3.27, 6.931], [1.539, 6.538, 6.946], [1.54, 2.17, 6.953], [4.613, 5.419, 8.435], [-1.535, 5.418, 8.435], [3.07, 4.361, 8.445], [0.008, 4.36, 8.442], [1.539, 5.445, 8.5], [-0.002, -0.005, 8.497], [-3.077, 4.348, 8.498], [1.539, 1.095, 8.524], [3.104, 3.262, 9.966], [-0.027, 3.262, 9.962], [-1.529, 2.128, 9.978], [-1.55, 6.483, 9.977], [-3.045, 3.222, 9.984], [-0.034, 7.578, 9.982], [1.539, 6.592, 10.083], [1.54, 2.168, 10.129], [3.702, 4.215, 11.469], [-0.621, 4.24, 11.446], [-0.204, 0.427, 11.53], [-2.878, 4.778, 11.534], [1.539, 5.082, 12.002], [-2.246, 2.156, 12.537], [-0.846, 6.52, 12.537], [1.534, 2.223, 12.715], [-4.625, 3.922, 13.534], [3.528, 3.998, 13.742], [-0.469, 3.982, 13.709], [-2.635, 5.688, 14.355], [-0.462, 1.341, 14.38], [1.541, 5.793, 14.52], [-0.534, 7.48, 15.304], [-2.561, 3.122, 15.3], [1.526, 3.126, 15.377], [3.583, 4.9, 16.278], [-4.634, 4.857, 16.182], [-0.522, 4.885, 16.203], [-2.59, 6.615, 16.998], [1.54, 6.637, 17.019], [-0.522, 2.291, 17.052], [-2.571, 4.064, 17.885], [1.526, 4.079, 17.928], [5.632, 4.084, 17.865], [-0.536, 5.84, 18.713], [3.611, 5.882, 18.871], [1.519, 1.492, 18.794], [3.55, 3.244, 19.626], [1.544, 7.572, 19.566], [-0.523, 3.317, 19.695], [-2.595, 5.001, 20.571], [1.572, 5.04, 20.613], [-0.523, 0.662, 20.546]]}}], "notes_on_the_results": {"notes": ["the search could add or remove atoms at the chemical potentials given, as if from a reservoir, and the interface energy includes what that gained; had the two crystals been their only source, with pure elements left over, the same cells would give 2.03 J/m², or less if those elements reacted in turn"]}, "run_times": ["structure search with the learned potential PET-MAD, 5 runs (111 to 182 atoms): 545 to 1,110 s each on 16 vCPUs (AMD EPYC).", "r²SCAN relaxation in our DFT code (153 atoms): 533 s on 16 vCPUs (Intel Xeon).", "r²SCAN single point in our DFT code (153 atoms): 583 s on 16 vCPUs (Intel Xeon)."]}